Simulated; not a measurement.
{"subject": "A step of wet etching: the Si–H bond of SiH(SiH₃)₂–H, attacked in water by HO₂⁻, as an oxidant, with 4 further water molecules", "context": "The cluster is a free molecule that stands for one site of silicon, with no lattice to hold it. The etchant is met in the SC-1 clean. Clusters and etchants are crossed systematically, so this needn't be a workable etch, and one step's rate isn't a film's etch rate.", "cluster_smiles": "[SiH3][SiH:1]([SiH3])[H:2]", "etchant_smiles": "[O-:3][OH:4]", "numbered_atoms": "1 is the centre, 2 leaves it, and 3 or an atom like it attacks, and parts from 4. Protons on N, O, S and halogens are free to move, so the names are of the starting forms.", "total_charge": -1, "method": {"search": "A learned potential (OrbMol-v2), with a correction for the solvent that we fitted to DFT, searched at random for the complexes, intermediates and saddles, with protons passing directly or by way of the other molecules. It kept only paths on which the named etchant breaks the named bond, though a water may bind the centre too, and which leave the cluster's other bonds whole. So an attack by another of the molecules, on another bond or on a capping group may be faster. Most of that search ran on a quicker network that we taught to copy the potential, which then refined the lowest. All structures are closed shells, so no path by way of radicals, or of the solid's own electrons and holes, was searched.", "structures_and_vibrations": "B3LYP-D4 in PySCF, in a C-PCM continuum of water with SMD's radii (but at least 2 Å for metals), then converged the lowest candidates, followed each saddle downhill to both its ends by relaxations in short steps, and gave the vibrations, by differences of its forces. Its basis is def2-SVP on H to F, and def2-TZVP on heavier atoms without the main groups' f functions, with diffuse functions on N, chalcogens and halogens. Every structure, vibration and energy here is from DFT or beyond. ", "energies": "Final energies are single points by PySCF, in the def2-TZVPD basis with density fitting, in SMD's continuum of water at 25 °C, with SMD18's radii for Br and I and at least 2 Å for each metal. Elements past Kr have def2's scalar-relativistic core potentials, and there is no other relativity, no spin–orbit coupling and no counterpoise correction. The second continuum is C-PCM, with 1.2 times the van der Waals radii (1.32 Å for H, and at least 2.4 Å for metals) and no surface tensions. The values in a vacuum are on the same structures. There most ions with two or more negative charges don't bind their last electrons, which only the basis holds in. CCSD(T) is a composite estimate of its basis limit in a vacuum, with ωB97M-V's solvation energy added: Hartree–Fock in quadruple zeta, MP2's correlation extrapolated from triple and quadruple zeta (both by PySCF), and Psi4's DLPNO-CCSD(T) less its local MP2 in triple zeta, with its normal cut-offs, but for a tight one on pairs and looser ones on triples. The bases are jun-cc-pV(n+d)Z for H, B to F and Al to Cl, cc-pwCVnZ for the d block, and aug-cc-pwCVnZ less its highest diffuse shell for the heavier p block, with core potentials from Cu on. The d block's outer cores and the heavier p block's d shells are correlated, and other cores are frozen. On 14 small reactions of ours, the local approximation was 0.014 eV (0.6% of their mean size) from canonical CCSD(T) on average, and at most 0.04 eV (3%), and bound every complex a little too weakly.", "charges_and_bond_orders": "Charges, Wiberg's bond orders (both in intrinsic atomic orbitals) and frontier levels are ωB97M-V's in SMD. Atoms are numbered by their lines in that point's own structure, and angles are in degrees.", "free_energies": "A free energy adds to each method's energy the zero-point and thermal terms of a rigid rotor and harmonic oscillator, with Grimme's free-rotor entropy for soft modes, at 1 mol/L. Each state is the lowest arrangement that was found for it, with no symmetry number or entropy of conformers, so values are for one bond. Changes of conformer and of hydrogen bonds, the moves of protons away from an intermediate's centre or within the reactants' and products' complexes, and a metal's uptake of water are all taken to be fast.", "barriers_and_rates": "The barrier is the largest rise in free energy along the path, from the separate reactants, their complex, or any intermediate that is reached before that rise's top. B3LYP-D4, with estimated thermal terms, judges which minima off the path are so reached. But where such a minimum seemed deep enough to raise the barrier, and its way in lay within about 30 kJ/mol of that top, ωB97M-V at 25 °C settles it for all methods. Every method's barrier is along the path that is lowest by ωB97M-V, which needn't be its own lowest. Rates are Eyring's, with no tunnelling or recrossing. The continuum is that of pure water at 25 °C at every temperature, which is a rough stand-in for a hot or concentrated bath, and its own entropy is counted in the energy. Bringing molecules together costs a gas's entropy here, so a barrier from the separate reactants probably grows too fast with temperature, by roughly 15 kJ/mol in 100 K, and these rates give no reliable activation energy."}, "known_errors": "These calculations missed their check against measurements, in every method. On 31 measured rates of molecules in water, ωB97M-V's barriers are 13 kJ/mol (17%) off on average, which is over a hundredfold in rate. It orders 49 of 53 clearly different pairs of molecules' rates rightly, but its differences are about as far off as the measured ones are large. Against 19 etch rates of Si, Ge and their compounds, each taken as one site's barrier, it's 27 kJ/mol (30%) off, and orders only 16 of 21 clear pairs rightly, so it doesn't predict selectivities. Its 22 activation energies are 30 kJ/mol (51%) too low on average. No molecule tested an oxidation, fluoride's attack on Si, or any bond of Si or Ge but Si–O, and nothing tested HfO₂, ZrO₂, a low-k film or any III–V compound but AlN. For Si–Si and Si–H bonds, ωB97M-V's barriers are 4 kJ/mol (5%) off on average against five etch rates of silicon, in baths with no oxidant. In our oxidations by peroxides, ωB97M-V is on average 14 kJ/mol (about 12% of the barrier) above CCSD(T) at 100 highest saddles whose O–O is over 1.7 Å, by up to 49, but on average level with it at 292 shorter ones. So a barrier with a long O–O is probably too high, and its choice between two mechanisms with unlike O–O lengths is unreliable. The products' complex is the lowest oxidised form that was found, which may lie further steps beyond the last saddle. In our own tests, three new searches in place of the one, with an earlier and less thorough way of following them up, moved 102 barriers by 4 kJ/mol (6%) on average, 13 of them by over 10, and by at most 26. Converging and vibrating the structures again in a triple-zeta basis on every atom moved 21 smaller cases' barriers by 1.2 kJ/mol (1.4%) on average, and by at most 4. The forces leave out the grid's response. Adding it, on a finer grid, moved 34 structures' free energies by 0.3 kJ/mol on average (0.4% of a typical barrier), and by at most 3.", "separate_reactants": {"about": "The zero of every level is the cluster alone at 1 mol/L, and the etchant together with its waters at 1 mol/L, each in the continuum. The etchant's waters are arranged as in a further search, for forms with fewer hydrogen bonds, whose softer vibrations lower the free energy. ", "cluster": {"centre": "Si2", "centre's_charge": 0.2, "centre's_neighbours": [{"atoms": "Si2–H7", "group": "H, which leaves", "length_ang": 1.489, "bond_order": 0.96, "charge": -0.11}, {"atoms": "Si2–Si1", "group": "SiH₃", "length_ang": 2.347, "bond_order": 1.01, "charge": 0.4, "angle_from_the_leaving_atom": 110}, {"atoms": "Si2–Si3", "group": "SiH₃", "length_ang": 2.348, "bond_order": 1.01, "charge": 0.4, "angle_from_the_leaving_atom": 110}, {"atoms": "Si2–H8", "group": "H", "length_ang": 1.489, "bond_order": 0.96, "charge": -0.11, "angle_from_the_leaving_atom": 108}], "highest_filled_eV": -9.796, "lowest_empty_eV": 1.121}, "etchant_with_its_waters": {"molecules": "HO₂⁻ + 4 H₂O", "highest_filled_eV": -9.033, "imaginary_modes_counted_as_real_per_cm": ["29i"]}}, "mechanism": "oxidation in several steps", "lowest_path_found": [{"point": "the reactants' complex", "molecules": "Si₃H₈ + HO₂⁻ + 4 H₂O", "free_energy_at_25_C_kJ_per_mol": {"ωB97M-V": 36.7, "PBE0-D3(BJ)": 35.1, "r²SCAN-D4": 34.5, "LC-ωPBE-D3(BJ)": 37.5, "CCSD(T)": 41.1, "ωB97M-V in C-PCM": 39.2}, "energy_without_thermal_terms_by_ωB97M-V_kJ_per_mol": -25.1, "centre": "Si2", "centre's_charge": 0.19, "centre's_neighbours": [{"atoms": "Si2–H4", "group": "H, which leaves", "length_ang": 1.483, "bond_order": 0.96, "charge": -0.11}, {"atoms": "Si2–Si1", "group": "SiH₃", "length_ang": 2.347, "bond_order": 1.01, "charge": 0.39, "angle_from_the_leaving_atom": 111}, {"atoms": "Si2–Si3", "group": "SiH₃", "length_ang": 2.347, "bond_order": 1.01, "charge": 0.39, "angle_from_the_leaving_atom": 110}, {"atoms": "Si2–H14", "group": "H", "length_ang": 1.49, "bond_order": 0.96, "charge": -0.11, "angle_from_the_leaving_atom": 108}]}, {"point": "saddle 1", "what": "Between the two ends of its descents, Si2–O5 forms.", "unstable_mode_per_cm": "73i", "that_mode_mostly_changes": ["Si2–O5"], "free_energy_at_25_C_kJ_per_mol": {"ωB97M-V": 51.9, "PBE0-D3(BJ)": 54.1, "r²SCAN-D4": 48.7, "LC-ωPBE-D3(BJ)": 60.9, "CCSD(T)": 61.9, "ωB97M-V in C-PCM": 41.5}, "energy_without_thermal_terms_by_ωB97M-V_kJ_per_mol": -23.0, "centre": "Si2", "centre's_charge": 0.29, "centre's_neighbours": [{"atoms": "Si2–H4", "group": "H, which leaves", "length_ang": 1.486, "bond_order": 0.94, "charge": -0.14}, {"atoms": "Si2–Si1", "group": "SiH₃", "length_ang": 2.346, "bond_order": 0.98, "charge": 0.37, "angle_from_the_leaving_atom": 121}, {"atoms": "Si2–Si3", "group": "SiH₃", "length_ang": 2.342, "bond_order": 0.99, "charge": 0.38, "angle_from_the_leaving_atom": 119}, {"atoms": "Si2–O5", "group": "O(O)", "length_ang": 2.261, "bond_order": 0.17, "charge": -0.54, "hydrogen_bonds_accepted": 2, "angle_from_the_leaving_atom": 81}, {"atoms": "Si2–H14", "group": "H", "length_ang": 1.535, "bond_order": 0.84, "charge": -0.23, "angle_from_the_leaving_atom": 98}]}, {"point": "intermediate 1", "what": "an adduct", "molecules": "Si₃H₉O₂⁻ + 4 H₂O", "free_energy_at_25_C_kJ_per_mol": {"ωB97M-V": 42.5, "PBE0-D3(BJ)": 44.4, "r²SCAN-D4": 38.5, "LC-ωPBE-D3(BJ)": 53.4, "CCSD(T)": 51.6, "ωB97M-V in C-PCM": 30.7}, "energy_without_thermal_terms_by_ωB97M-V_kJ_per_mol": -34.5, "centre": "Si2", "centre's_charge": 0.38, "centre's_neighbours": [{"atoms": "Si2–H4", "group": "H, which leaves", "length_ang": 1.495, "bond_order": 0.91, "charge": -0.16}, {"atoms": "Si2–Si1", "group": "SiH₃", "length_ang": 2.357, "bond_order": 0.95, "charge": 0.34, "angle_from_the_leaving_atom": 123}, {"atoms": "Si2–Si3", "group": "SiH₃", "length_ang": 2.346, "bond_order": 0.97, "charge": 0.35, "angle_from_the_leaving_atom": 119}, {"atoms": "Si2–O5", "group": "O(O)", "length_ang": 1.95, "bond_order": 0.32, "charge": -0.54, "hydrogen_bonds_accepted": 2, "angle_from_the_leaving_atom": 88}, {"atoms": "Si2–H14", "group": "H", "length_ang": 1.575, "bond_order": 0.75, "charge": -0.28, "angle_from_the_leaving_atom": 94}]}, {"point": "saddle 2", "what": "Between the two ends of its descents, H4–O5 forms, Si2–H4 breaks and O5–O6 breaks.", "unstable_mode_per_cm": "640i", "that_mode_mostly_changes": ["H4–O5", "O5–O6"], "free_energy_at_25_C_kJ_per_mol": {"ωB97M-V": 102.3, "PBE0-D3(BJ)": 85.1, "r²SCAN-D4": 56.4, "LC-ωPBE-D3(BJ)": 126.7, "CCSD(T)": 93.6, "ωB97M-V in C-PCM": 91.9}, "energy_without_thermal_terms_by_ωB97M-V_kJ_per_mol": 33.1, "centre": "Si2", "centre's_charge": 0.5, "centre's_neighbours": [{"atoms": "Si2–H4", "group": "H, which leaves", "length_ang": 1.62, "bond_order": 0.52, "charge": -0.18}, {"atoms": "Si2–Si1", "group": "SiH₃", "length_ang": 2.363, "bond_order": 0.94, "charge": 0.33, "angle_from_the_leaving_atom": 92}, {"atoms": "Si2–Si3", "group": "SiH₃", "length_ang": 2.356, "bond_order": 0.95, "charge": 0.33, "angle_from_the_leaving_atom": 95}, {"atoms": "Si2–O5", "group": "O(O)", "length_ang": 1.755, "bond_order": 0.56, "charge": -0.56, "hydrogen_bonds_accepted": 1, "angle_from_the_leaving_atom": 62}, {"atoms": "Si2–H14", "group": "H", "length_ang": 1.519, "bond_order": 0.79, "charge": -0.23, "angle_from_the_leaving_atom": 157}], "other_changing_bonds": [{"atoms": "H4–O5", "length_ang": 1.74, "bond_order": 0.21}, {"atoms": "O5–O6", "length_ang": 1.686, "bond_order": 0.73}]}, {"point": "the products' complex", "molecules": "Si₃H₇O⁻ + 5 H₂O", "free_energy_at_25_C_kJ_per_mol": {"ωB97M-V": -389.0, "PBE0-D3(BJ)": -391.2, "r²SCAN-D4": -392.4, "LC-ωPBE-D3(BJ)": -387.5, "CCSD(T)": -398.1, "ωB97M-V in C-PCM": -397.8}, "energy_without_thermal_terms_by_ωB97M-V_kJ_per_mol": -466.6, "centre": "Si2", "centre's_charge": 0.73, "centre's_neighbours": [{"atoms": "Si2–H4", "group": "H(O), which leaves", "length_ang": 2.818, "bond_order": 0, "charge": 0.37}, {"atoms": "Si2–Si1", "group": "SiH₃", "length_ang": 2.362, "bond_order": 0.94, "charge": 0.31}, {"atoms": "Si2–Si3", "group": "SiH₃", "length_ang": 2.362, "bond_order": 0.94, "charge": 0.31}, {"atoms": "Si2–O6", "group": "O", "length_ang": 1.62, "bond_order": 0.89, "charge": -1.02, "hydrogen_bonds_accepted": 2}, {"atoms": "Si2–H14", "group": "H", "length_ang": 1.501, "bond_order": 0.88, "charge": -0.19}]}], "barrier": {"at_25_C_kJ_per_mol": {"ωB97M-V": 102.3, "PBE0-D3(BJ)": 85.1, "r²SCAN-D4": 56.4, "LC-ωPBE-D3(BJ)": 126.7, "CCSD(T)": 93.6, "ωB97M-V in C-PCM": 91.9}, "range_over_the_methods_kJ_per_mol": 70.3, "that_range_as_percent_of_ωB97M-V's_barrier": 69, "by_ωB97M-V_it_runs": "from the separate reactants to saddle 2", "its_parts_by_ωB97M-V_kJ_per_mol": {"energy_in_a_vacuum": -29.2, "the_continuum": 62.3, "zero_point_energy": 8.9, "thermal_enthalpy": -5.5, "minus_T_times_entropy": 65.7}, "the_same_rise_by_the_structures'_B3LYP-D4_kJ_per_mol": 100.8}, "rates": [{"celsius": 25, "barrier_by_ωB97M-V_kJ_per_mol": 102.3, "log10_of_the_rate_per_second_with_1_mol_per_L_of_etchant": {"ωB97M-V": -5.1, "PBE0-D3(BJ)": -2.1, "r²SCAN-D4": 2.9, "LC-ωPBE-D3(BJ)": -9.4, "CCSD(T)": -3.6, "ωB97M-V in C-PCM": -3.3}, "log10_of_the_dilute_rate_constant_from_the_separate_reactants_by_ωB97M-V_L_per_mol_s": -5.1}, {"celsius": 80, "barrier_by_ωB97M-V_kJ_per_mol": 113.7, "log10_of_the_rate_per_second_with_1_mol_per_L_of_etchant": {"ωB97M-V": -4.0, "PBE0-D3(BJ)": -1.4, "r²SCAN-D4": 2.8, "LC-ωPBE-D3(BJ)": -7.6, "CCSD(T)": -2.7, "ωB97M-V in C-PCM": -2.4}}], "net_reaction": {"about": "That bond's reaction with the neutral reagent, between separate molecules in the continuum with no explicit water, each at 1 mol/L but for water, which is pure. The path's own products may differ from these, as by taking up water. Against eight measured equilibria, ωB97M-V's net reactions are 28 kJ/mol (109%) too favourable for the four in which HF replaces a borate's OH, and 6 (47%) off on average for the rest.", "smiles": "OO + [SiH3][SiH2][SiH3] >> O + O[SiH]([SiH3])[SiH3]", "free_energy_at_25_C_kJ_per_mol": {"ωB97M-V": -398.8, "PBE0-D3(BJ)": -393.0, "r²SCAN-D4": -395.1, "LC-ωPBE-D3(BJ)": -399.4, "CCSD(T)": -409.6, "ωB97M-V in C-PCM": -396.2}, "energy_without_thermal_terms_by_ωB97M-V_kJ_per_mol": -415.7}, "other_saddles_or_held_points": {"about": "These are the structures' own B3LYP-D4 energies, with no thermal terms, above the reactants' complex. None is on the paths above.", "list": [{"between": ["the reactants' complex", "an adduct"], "is_a_saddle": true, "energy_kJ_per_mol": 25.1, "changing_bonds_ang": ["Si–O 2.22", "O–H 1.05", "O–H 1.47"]}]}, "starts_in_the_search": 7359, "series": ["Si–H, with H or SiH₃ on the centre, in which what changes is the number of SiH₃ groups on the centre", "MH–H with two M′H₃ groups, in which what changes is the elements M and M′", "SiH(SiH₃)₂–H with each etchant"], "structures_ang": {"the separate cluster": ["Si 0.111 -1.782 0.814", "Si -0.860 0.305 0.353", "Si 0.521 1.559 -1.073", "H 0.327 -2.533 -0.451", "H 1.427 -1.596 1.481", "H -0.759 -2.597 1.703", "H -2.189 0.105 -0.289", "H -1.071 1.049 1.626", "H -0.070 2.893 -1.359", "H 0.709 0.839 -2.360", "H 1.854 1.757 -0.445"], "the reactants' complex": ["Si -0.290 2.568 0.806", "Si 0.649 0.636 1.754", "Si 2.951 0.558 1.303", "H -0.023 -0.581 1.236", "O -2.354 -0.723 -2.384", "O -1.530 -0.508 -1.193", "O -0.918 -2.948 -0.416", "O -3.291 -0.121 0.733", "O 1.797 -2.370 -0.881", "O 0.862 -0.056 -2.148", "H -1.761 2.624 1.015", "H 0.317 3.774 1.432", "H -0.016 2.616 -0.654", "H 0.450 0.679 3.230", "H 3.560 -0.707 1.795", "H 3.210 0.676 -0.154", "H 3.625 1.695 1.987", "H 1.612 -1.512 -1.326", "H -1.189 -2.016 -0.701", "H -1.172 -3.006 0.517", "H -2.609 -0.237 0.002", "H -3.276 0.826 0.936", "H -2.591 0.181 -2.647", "H 0.896 -2.680 -0.639", "H -0.071 -0.175 -1.769", "H 1.161 0.809 -1.833"], "saddle 1": ["Si -1.384 0.472 2.449", "Si -1.675 -1.424 1.098", "Si 0.065 -2.981 1.270", "H -2.464 -1.347 -0.159", "O -0.186 -0.326 -0.202", "O -0.186 -0.884 -1.553", "O -0.973 2.100 -0.761", "O 2.171 0.370 -2.404", "O 0.876 2.822 -2.613", "O 2.366 0.044 0.367", "H -2.483 1.462 2.262", "H -0.099 1.197 2.258", "H -1.433 0.047 3.878", "H -2.731 -2.103 1.980", "H 1.132 -2.443 2.161", "H 0.707 -3.306 -0.032", "H -0.367 -4.276 1.873", "H 0.634 -0.491 -1.941", "H -0.697 1.156 -0.517", "H -1.879 2.023 -1.095", "H 1.777 1.266 -2.528", "H 2.440 0.350 -1.458", "H 0.443 2.924 -3.474", "H 0.143 2.598 -1.979", "H 1.379 -0.107 0.231", "H 2.425 0.859 0.887"], "intermediate 1": ["Si -1.229 0.516 2.533", "Si -1.464 -1.284 1.029", "Si 0.093 -3.036 1.135", "H -2.529 -1.329 -0.019", "O -0.380 -0.235 -0.206", "O -0.261 -0.908 -1.498", "O -1.050 2.228 -0.969", "O 2.154 0.199 -2.234", "O 0.957 2.643 -2.777", "O 2.175 0.240 0.575", "H -2.558 1.152 2.777", "H -0.290 1.624 2.196", "H -0.787 -0.034 3.848", "H -2.355 -2.014 2.104", "H 0.499 -3.241 2.558", "H 1.354 -2.883 0.355", "H -0.517 -4.330 0.703", "H 0.617 -0.573 -1.818", "H -0.853 1.299 -0.654", "H -1.935 2.180 -1.360", "H 1.798 1.086 -2.481", "H 2.392 0.290 -1.285", "H 0.580 2.673 -3.669", "H 0.179 2.532 -2.171", "H 1.216 0.075 0.368", "H 2.195 1.129 0.960"], "saddle 2": ["Si -1.514 2.260 -2.739", "Si -0.593 0.945 -1.004", "Si 1.365 2.096 -0.376", "H 0.144 -0.043 -2.056", "O -0.773 -0.785 -0.776", "O -1.662 -1.322 0.551", "O -0.581 -3.877 0.712", "O 1.588 -2.218 -0.143", "O 2.102 -1.078 2.351", "O -0.461 -0.180 2.677", "H -2.709 1.609 -3.359", "H -0.545 2.488 -3.852", "H -1.972 3.604 -2.274", "H -1.535 1.328 0.123", "H 2.265 2.337 -1.542", "H 1.065 3.429 0.228", "H 2.178 1.355 0.632", "H -2.559 -1.078 0.269", "H -1.125 -3.058 0.673", "H 0.297 -3.537 0.443", "H 0.821 -1.680 -0.437", "H 1.831 -1.827 0.728", "H 2.659 -0.301 2.190", "H 1.194 -0.709 2.497", "H -0.520 0.783 2.586", "H -0.960 -0.542 1.897"], "the products' complex": ["Si -1.655 1.503 2.534", "Si -0.452 -0.374 1.756", "Si -1.970 -2.182 1.677", "H 0.213 1.382 -0.346", "O 2.532 1.403 -2.161", "O 0.255 -0.098 0.325", "O 1.090 -0.416 -3.775", "O 0.227 2.262 -0.835", "O 2.803 -0.533 -0.164", "O -0.629 -1.390 -1.791", "H -2.764 1.858 1.602", "H -2.265 1.243 3.870", "H -0.792 2.712 2.666", "H 0.536 -0.711 2.835", "H -3.090 -1.912 0.731", "H -1.320 -3.450 1.238", "H -2.575 -2.435 3.017", "H -1.536 -1.085 -1.939", "H 1.622 0.244 -3.276", "H 0.463 -0.770 -3.103", "H 0.416 2.926 -0.156", "H 1.748 1.841 -1.756", "H 1.828 -0.419 0.060", "H 2.871 -1.423 -0.541", "H 2.763 0.715 -1.493", "H -0.318 -0.891 -0.974"]}, "run_times": ["search by a learned potential (OrbMol-v2) plus a model of solvation (26 atoms): 720 s on 32 vCPUs (Intel Xeon).", "convergence of saddles, with the descents to their ends, by B3LYP-D4 in C-PCM water, in PySCF, 5 runs (26 atoms): 51 to 1,250 s each on 8 vCPUs (AMD EPYC, Intel Xeon).", "relaxation of the lowest candidates by B3LYP-D4 in C-PCM water, in PySCF, 3 runs (26 atoms): 325 to 447 s each on 8 vCPUs (AMD EPYC, Intel Xeon).", "vibrations by B3LYP-D4 in C-PCM water, in PySCF, 5 runs (26 atoms): 755 to 934 s each on 16 vCPUs (AMD EPYC, Intel Xeon).", "search by a learned potential (OrbMol-v2) plus a model of solvation, 3 runs (11 to 15 atoms): 17 to 593 s each on 16 vCPUs (AMD EPYC).", "relaxation of the lowest candidates by B3LYP-D4 in C-PCM water, in PySCF, 5 runs (3 to 15 atoms): 17 to 150 s each on 4 vCPUs (AMD EPYC).", "vibrations by B3LYP-D4 in C-PCM water, in PySCF, 5 runs (3 to 15 atoms): 7 to 266 s each on 4 vCPUs (AMD EPYC).", "search by a learned potential (OrbMol-v2) plus a model of solvation, 2 runs (3 to 4 atoms): 10 to 60 s each on 4 vCPUs (AMD EPYC).", "def2-TZVPD single points in PySCF, in four functionals in SMD water, and in ωB97M-V also in C-PCM and a vacuum, 10 runs (3 to 26 atoms): 18 to 856 s each on 4 vCPUs (AMD EPYC, Intel Xeon)."]}